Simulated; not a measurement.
{"formula": "NpVI6", "space_group": "P-31m", "property": "band gap", "method": {"name": "HSE06, without phonons or spin–orbit coupling", "program": "dft", "known_error": "We have no test on such magnets, and in our tests on four magnetic dioxides of actinides HSE06 missed the measured gap by 0.3 eV on average."}, "notes": ["Whether the gap is direct is judged in the zone of the magnetic cell, which is twice as large as the crystal's primitive cell and folds its bands.", "HSE06 can hold up moments and open a false gap in a compound that is really a metal, as many with one d electron or a mixed valence are.", "Spin–orbit coupling, which is left out, splits a partly filled f shell, and may change this gap markedly.", "The remaining notes are on the crystal's structure and ground state.", "A partly filled 5f shell has several states in r²SCAN, and a calculation can end in one that is up to 0.1 eV per atom above the lowest, with another gap and another ranking of the magnetic orders. An order of the 5f electrons can distort a crystal far more here than it really does: in our tests it strained a cubic one by 3.5%.", "The ground state's moments on neptunium are the spins alone, without the orbital moments that spin–orbit coupling brings. The real moments on neptunium, and their order, may be quite different, or they may vanish.", "r²SCAN puts the filled 5f levels of neptunium too high and the empty ones too low, so the real gap may be much wider than r²SCAN's, as it was by 1.5 to 2 eV in our tests of three dioxides.", "r²SCAN+U+rVV10 can choose the wrong magnetic order, or give one to a crystal that really has none."], "values": {"band_gap_eV": 1.74, "gap_type": "indirect", "least_direct_gap_eV": 1.8, "band_gap_with_spin_orbit_eV": null, "sizes_of_the_largest_moments_within_atomic_spheres_μB": {"Np": 3.25, "V": 2.6}}, "structure": {"cell": {"a": 7.25, "c": 7.058}, "sites": [["Np", "1a", 0, 0, 0], ["V", "1b", 0, 0, 0.5], ["I", "6k", 0.3218, 0, 0.2661]], "relaxed_in": "r²SCAN+U+rVV10 (U = 1 eV on V)", "starting_structure": "a calculated one from the Alexandria database"}, "ground_state": {"method": "r²SCAN+U+rVV10", "program": "dft", "energy_above_hull_meV_per_atom": null, "band_gap_eV": 0.95, "band_gap_with_spin_orbit_eV": 1.06, "magnetic_order": "antiferromagnetic", "kind_of_order_is_decided_in_this_method": false}, "notes_on_the_results": {"notes": ["HSE06 with spin–orbit coupling isn't set up here for magnets. The change that the coupling makes in r²SCAN+U+rVV10 would leave a gap of 1.84 eV, but what it does to this partly filled shell there needn't hold in HSE06.", "The remaining notes are on the crystal's structure and ground state.", "The crystal's relaxation began in space group C2/m with 8 atoms in the primitive cell, and ended within 0.03 Å of the higher symmetry of space group P-31m.", "A run with spin–orbit coupling can settle in several states, so it was started both afresh and from the saved density of a run without the coupling. The start from the density gives the values with the coupling, since it ended 123 meV per Np atom below the fresh start, which had a gap of 0.87 eV. These starts can't rule out a still lower state. Each run that read the density was on the DFT code, and its time includes a repeat of the run that saved it."]}, "run_times": {"this_property": ["HSE06 single point with band energies, 2 runs (16 atoms, 12 k-points, bands at 8 k-points, spin-polarised): 6.3 to 10 min each on 32 vCPUs.", "PBEsol+U single point, 2 runs (16 atoms, 4 k-points, spin-polarised): 17 s to 2.1 min each on 4 vCPUs (AMD EPYC).", "PBEsol+U search for the lowest filling of the orbitals (16 atoms, 4 k-points, spin-polarised, light settings): 74 s on 4 vCPUs (AMD EPYC).", "Together these used 9.0 vCPU-hours."]}}